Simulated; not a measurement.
{"formula": "HfO2", "space_group": "P2_1/c", "property": "point defect", "of": {"defect": "S on O's site", "site": ["O", "4e", 0.4302, 0.1667, 0.6556]}, "method": {"name": "DD-RSH-CAM supercell at one k-point, with the atoms relaxed from where r²SCAN left them after a search in PBEsol, and corrected for its size, with r²SCAN's changes of energy in a larger supercell of 144 atoms", "program": "VASP 6.6.1, with our DFT code for the band gap and the permittivities, and pydefect 0.10.1 for the correction", "known_error": "This sort of defect wasn't checked systematically, but donors' levels deeper than 0.1 eV were 0.4 eV from measured ones on average, and anion vacancies' 0.2 eV; those tests had no larger supercell and no relaxation in the hybrid."}, "notes": ["No charge more positive than +4 was calculated, though it may reach one, so a level may be missing. An electron that might trap itself beside it wasn't sought. Only the nearest neighbours are listed, so longer bonds may be left out. An element's sites are numbered in the order in which the structure lists them.", "The remaining notes are on the crystal's structure and ground state.", "The gap in r²SCAN is typically 20 to 30% too narrow, by our tests."], "values": {"host_band_gap_eV": 6.87, "stable_charges": [4, 2, 0, -2], "further_charges_may_be_stable": true, "transition_levels": [{"charges": "+4/+2", "above_valence_band_eV": 2.26, "below_conduction_band_eV": 4.6}, {"charges": "+2/0", "above_valence_band_eV": 2.79, "below_conduction_band_eV": 4.08}, {"charges": "0/-2", "above_valence_band_eV": 6.26, "below_conduction_band_eV": 0.6}]}, "structure": {"cell": {"a": 5.115, "b": 5.181, "c": 5.296, "beta": 99.48}, "sites": [["Hf", "4e", 0.2238, 0.0419, 0.2918], ["O", "4e", 0.0519, 0.7424, 0.5216], ["O", "4e", 0.4302, 0.1667, 0.6556]], "relaxed_in": "r²SCAN", "starting_structure": "a measured one from the Crystallography Open Database"}, "ground_state": {"method": "r²SCAN", "program": "our DFT code", "energy_above_hull_meV_per_atom": 0, "magnetic_order": "none"}, "notes_on_the_results": {"notes": ["Charges from +4 to −2 were calculated, in a supercell of 72 atoms whose images lie 9.5 Å apart. There, at one mean-value k-point, away from Γ, VASP relaxed 94 defect structures with PBEsol, and then, with r²SCAN, the best at each charge that the defect held. A relaxation stops, often at its first step in the second functional, once it is predicted to gain under 4 meV more in the first or 8 meV in the second, and that gain is counted. One that runs out of steps may have up to 50 meV left. The size correction (after Kumagai and Oba) uses a static permittivity of 15 to 20 by axis. Each of two sites of O had its own search through the charges. The numbers here are for the site O2, on which the defect costs least in r²SCAN, to within 0.1 eV, in mid-gap.", "VASP then relaxed the perfect cell and seven of the defect's structures in DD-RSH-CAM, on the same lattice. The perfect cell's atoms moved by up to 0.05 Å, which gained 0.12 eV, and the defect's structures were given the same moves beforehand. The valence-band top is the perfect cell's highest level, moved by r²SCAN's step from its k-point to the true top. The gap of 6.87 eV is DD-RSH-CAM's by our DFT code on r²SCAN's structure, plus the 0.10 eV by which relaxing widened it at the cell's k-point. These values leave out spin–orbit coupling, which hardly changes the ground state's gap. DD-RSH-CAM's share of exact exchange falls from 100% at short range to 22% at long range, which is the inverse of the crystal's electronic permittivity, and is half way between at 0.3 Å. Where a band edge is made of d levels whose shell isn't full, DD-RSH-CAM's gap can be far too wide: by 1 to 3 eV in the monoxides from MnO to NiO (Liu et al., 2020, J. Phys.: Condens. Matter 32, 015502). In our tests it is 0.7 eV too wide in TiO₂, whose shell is empty, and in LiCoO₂, whose cobalt has no moment, it is 6.5 eV where HSE06 gives 4.2.", "With r²SCAN, VASP also relaxed the states that are stable or nearly so in a larger supercell, of 144 atoms whose images lie 12.4 Å apart, and corrected them likewise. That changed their energies by +0.09 eV at +4, +0.05 eV at +3, +0.07 eV at +2, +0.03 eV at +1, −0.01 eV at 0, +0.03 eV at −1 and +0.03 eV at −2. DD-RSH-CAM wasn't run in that cell, and its energies at those charges are given the same changes.", "As the Fermi level rises through the gap, the defect's charge goes from +4 to +2, then 0, then −2. (+4/+2) lies 2.26 eV above the valence-band top and 4.60 eV below the conduction-band bottom. It takes more than one electron at once (negative U), and there the charge +3 lies 0.68 eV higher. (+2/0) lies 2.79 eV above the valence-band top and 4.08 eV below the conduction-band bottom. It takes more than one electron at once (negative U), and there the charge +1 lies 0.55 eV higher. (0/−2) lies 6.26 eV above the valence-band top and 0.60 eV below the conduction-band bottom. It takes more than one electron at once, but there the charge −1 lies 0.08 eV higher, so near that a negative U isn't shown.", "Counting from the valence-band top, the study from r²SCAN's energies, in HSE06's gap of 5.7 eV, has (+4/+2) at 1.38 eV; (+2/0) at 1.91 eV; (0/−2) at 5.49 eV. That puts (+4/+2) 4.31 eV, (+2/0) 3.77 eV and (0/−2) 0.20 eV below HSE06's conduction-band bottom.", "At a charge of 0, it has 3 Hf at 2.36 to 2.52 Å and 5 O at 2.67 to 2.81 Å, where O had 3 Hf at 2.04 to 2.12 Å and 5 O at 2.52 to 2.97 Å, and lies 0.7 Å off the site. At a charge of −2, it has 4 Hf at 2.37 to 2.65 Å and 4 O at 2.55 to 2.81 Å, where O had 3 Hf at 2.04 to 2.12 Å and 1 O at 2.94 Å, and lies 1.1 Å off the site. At a charge of +2, it has 1 O at 1.66 Å, where O had 3 Hf at 2.04 to 2.12 Å, and lies 1.4 Å off the site. At a charge of +4, it has 3 O at 1.59 to 1.87 Å, where O had 3 Hf at 2.04 to 2.12 Å, and lies 1.9 Å off the site.", "The defect's own relaxation in DD-RSH-CAM gained 0.14 eV at +4, 0.17 eV at +3, 0.07 eV at +2, 0.07 eV at +1, 0.03 eV at 0, 0.05 eV at −1 and 0.05 eV at −2.", "The following capture's numbers are only for information, and aren't settled, since one of its two states isn't counted as stable. At a charge of −2 the defect can capture a hole from the valence-band top, which frees 6.18 eV. The atoms then move, by 2.5 amu^½ Å in mass-weighted distance, and give 0.74 eV to phonons, so the emission peaks at 5.44 eV. Of that relaxation, 0.31 eV is the correction for the cell's size, mostly for the ions' polarisation beyond it. The motion and its forces are only those within the cell. By the forces that set off that motion, the phonons' mean energy is 55 meV, and so the Huang–Rhys factor is 14. That makes the band 0.47 eV wide at half its height in the cold, and 0.53 eV at 300 K. The two states' parabolas cross 10.0 eV up, which is the classical barrier to capture without light. Any error in DD-RSH-CAM's gap passes into these energies. This capture is at the level (−1/−2), 6.18 eV above the valence-band top and 0.69 eV below the conduction-band bottom. That isn't among the levels above, since the state at a charge of −1 misses being stable by 0.08 eV where it comes nearest. In that state, with one unpaired electron and 37% of the atoms' spin on one Hf, it has 4 Hf at 2.36 to 2.73 Å and 5 O at 2.59 to 2.87 Å, where O had 3 Hf at 2.04 to 2.12 Å and 4 O at 2.55 to 2.94 Å, and lies 1.0 Å off the site.", "The levels on the other site are only for information, and are from r²SCAN's energies in the first supercell, counted from HSE06's valence-band top. On O1 it costs 0.25 eV more in mid-gap, and has (+4/0) at 1.78 eV; (0/−1) at 5.34 eV."]}, "run_times": {"this_property": ["Our DFT code, r²SCAN DFPT permittivity and Born charges with their ground state (12 atoms, 72 k-points, further k-points of its own for the field's response): 16 s on 4 vCPUs (AMD EPYC 9R45).", "Our DFT code, RPA@r²SCAN dielectric matrix at one q-point with its ground state (12 atoms, 4 k-points, 1,243 empty bands, 150 eV screening cutoff): 13 s on 16 vCPUs (AMD EPYC).", "Our DFT code, DD-RSH-CAM single point (12 atoms, 40 k-points): 39 s on 16 vCPUs (AMD EPYC).", "Our DFT code, DD-RSH-CAM's screened stand-in single point with band energies (12 atoms, 40 k-points, bands at 5 k-points): 72 s on 16 vCPUs (AMD EPYC).", "Our DFT code, r²SCAN single point (12 atoms, 72 k-points): 15 s on 4 vCPUs (Intel Xeon).", "Our DFT code, HSE06 single point with band energies (12 atoms, 40 k-points, bands at 5 k-points): 63 s on 16 vCPUs (Intel Xeon).", "Our DFT code, r²SCAN single point with band energies (12 atoms, 126 k-points, bands at 4 k-points): 15 s on 4 vCPUs (Intel Xeon).", "Our DFT code, r²SCAN DFPT Γ-point phonons, permittivity and Born charges with their ground state (12 atoms, 72 k-points, further k-points of its own for the field's response): 29 s on 16 vCPUs (Intel Xeon).", "pydefect, finite-size charge corrections, 123 runs: 2 to 7 s each on 4 vCPUs, summing to 5.2 min.", "Its runs, timed or not, include those on the perfect crystal, and the semilocal search for the defect's structures."]}}